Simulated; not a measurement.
{"formula": "AgBiSe2", "space_group": "R-3m", "property": "point defect", "of": {"defect": "Ag on Bi's site"}, "method": {"name": "r²SCAN supercell at one k-point, searched from several starting structures in PBEsol, corrected for its size, and set against HSE06's band edges", "program": "VASP 6.6.1, with our DFT code for the band edges and the permittivity, and pydefect 0.10.1 for the correction"}, "notes": ["Each charge's spin was chosen at a k-point that splits degenerate levels, and in PBEsol unless another came close there, so a higher one may be the true one. Only the nearest neighbours are listed, so longer bonds may be left out.", "The remaining notes are on the crystal's structure and ground state.", "A measured crystal that otherwise matches it is reported with a distortion to a lower symmetry, which the calculated one lacks.", "r²SCAN puts Cu's and Ag's filled d levels too high, so such a compound's gap is typically 0.6 to 1.1 eV too narrow, and can close.", "With spin–orbit coupling a gap in r²SCAN is usually too narrow, so it needn't be nearer the real one than the gap without."], "caution": "The crystal's structure or ground state is in some doubt; see the notes after the results.", "structure": {"cell": {"a": 4.171, "c": 19.801}, "sites": [["Ag", "3a", 0, 0, 0], ["Bi", "3b", 0, 0, 0.5], ["Se", "6c", 0, 0, 0.2538]], "relaxed_in": "r²SCAN", "starting_structure": "a measured one from the Crystallography Open Database"}, "values": {"host_band_gap_eV": 0.72, "stable_charges": [0, -1, -2], "further_charges_may_be_stable": true, "transition_levels": [{"charges": "0/-1", "above_valence_band_eV": 0.0, "below_conduction_band_eV": 0.72, "kind": "shallow acceptor"}, {"charges": "-1/-2", "above_valence_band_eV": 0.0, "below_conduction_band_eV": 0.72, "kind": "shallow acceptor"}], "formation_energy_with_fermi_level_at_valence_band_top_eV": {"0": 0.94, "-1": 0.94, "-2": 0.95}, "formation_energy_with_fermi_level_in_mid_gap_eV": 0.22, "growth_for_these_energies": {"favours_the_defect": "most", "chemical_potentials_from_elements_at_0_K_eV": {"Ag": -0.18, "Bi": -1.02}, "in_equilibrium_with": ["solid Ag₂Se from the Materials Project", "solid AgSe₂ (structure by analogy)"]}, "opposite_growth": {"chemical_potentials_from_elements_at_0_K_eV": {"Ag": 0.0, "Bi": -0.45}, "in_equilibrium_with": ["elemental Ag", "solid Bi₂Se₃ from the Materials Project"], "adds_to_formation_energy_eV": 0.4}}, "ground_state": {"method": "r²SCAN", "program": "our DFT code", "energy_above_hull_meV_per_atom": 0, "magnetic_order": "none"}, "notes_on_the_results": {"notes": ["Charges from 0 to −4 were calculated, in a supercell of 48 atoms whose images lie 10.9 Å apart. There, at one mean-value k-point, away from Γ, VASP relaxed a range of defect structures with PBEsol, and then, with r²SCAN, the best at each charge that the defect held. A relaxation stops, often at its first step in the second functional, once it is predicted to gain under 4 meV more in the first or 8 meV in the second, and that gain is counted. One that runs out of steps may have up to 50 meV left. The size correction (after Kumagai and Oba) uses a static permittivity of 41 to 105 by axis.", "Aligned by the mean electrostatic potential, HSE06's valence-band top lies 0.24 eV below r²SCAN's, and its conduction-band bottom level with r²SCAN's, whose gap is 0.48 eV with the supercell's settings. These values leave out spin–orbit coupling, which narrows the ground state's gap by 0.28 eV. Unless it is said below, a deep level stays put while those edges move, so its depth changes by that edge's shift.", "The level (0/−1) is shallow: no deeper state of its hole was found by a search that began in PBEsol, and a hydrogen-like model with a calculated band mass of 0.26 free-electron masses binds it by under 0.01 eV. The level (−1/−2) is shallow: no deeper state of its hole was found by a search that began in PBEsol, and a hydrogen-like model with a calculated band mass of 0.26 free-electron masses binds it by under 0.01 eV.", "At a charge of −2, it has 6 Se at 2.90 to 3.00 Å, where Bi had 6 Se at 2.96 Å.", "Where Ag has a partly filled d or f shell, its levels are less sure, since r²SCAN misplaces such a shell. No run was made at a positive charge, since the search stops where PBEsol shows no level of the defect's own for more holes, so such a state isn't ruled out. Its structures include those of a second search, for the crystal's doping limits, which chooses its own starting structures and charges. That search found the best at a charge of −2. Each of those new best structures, as PBEsol had it, was also relaxed at the charges beside its own, which gave no clearly lower state in which the defect holds its charge. Such a structure was kept in place of the first search's only if r²SCAN put it over 0.05 eV lower, both with and without the size correction and the band edges' moves.", "With the Fermi level less than 0.25 eV below the conduction-band bottom its energy is below zero, so it would form until it had pushed the Fermi level back.", "The remaining notes are on the crystal's structure and ground state.", "The crystal's relaxation began in space group P-3m1 with 12 atoms in the primitive cell, and ended within 0.03 Å of the higher symmetry of space group R-3m.", "Learned potentials relaxed some other structures of this formula and put them higher, and DFT didn't calculate them, so one may still be lower."], "on_the_method": {"known_error": "This sort of defect wasn't checked systematically, but donors' levels deeper than 0.1 eV were 0.4 eV from measured ones on average, and anion vacancies' 0.6 eV; formation energies were 0.5 eV off for Schottky and Frenkel pairs, nearly all in halides, and a like calculation of neutral oxygen vacancies was 0.8 eV off."}}, "run_times": {"this_property": ["Our DFT code, HSE06 single point with band energies (4 atoms, 196 k-points, bands at 7 k-points): 80 s on 16 vCPUs (AMD EPYC).", "Our DFT code, HSE06 single point (4 atoms, 196 k-points): 23 s on 16 vCPUs (AMD EPYC).", "Our DFT code, r²SCAN single point with band energies (4 atoms, 196 k-points, bands at 4 k-points): 7 s on 4 vCPUs (AMD EPYC).", "Our DFT code, r²SCAN DFPT Γ-point phonons, permittivity and Born charges with their ground state (4 atoms, 256 k-points, 1,372-point k-mesh for the density and further k-points of its own for the field's response): 53 s on 16 vCPUs (AMD EPYC).", "pydefect, finite-size charge corrections, 20 runs: 2 to 3 s each on 4 vCPUs (AMD EPYC), summing to 49 s.", "A calculation may also rest on runs that weren't added for it.", "Its runs, timed or not, include those on the perfect crystal, and any on an element, but not those behind its hull of competing phases."]}}